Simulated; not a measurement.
{"material": "amorphous La₀.₉Lu₀.₁O₀.₉₁N₀.₃₉ on GaP", "family": "amorphous insulators on silicon, germanium and other cubic channels", "design": {"channel": "GaP", "host": "La", "guest": "Lu", "share": 0.1, "nitrogen": 0.3}, "what": "one periodic stack of amorphous La₀.₉Lu₀.₁O₀.₉₁N₀.₃₉ and GaP(001), with two interfaces", "formula": "Ga48La43Lu5N22O51P40", "method": "A stack is periodic, with two abrupt interfaces on GaP(001), and has no native oxide, interlayer, hydrogen or fixed charge. Both of the channel's faces end in Ga. The insulator has just enough extra anions to take the electrons of the faces' cut bonds. The insulator was melted and quenched between the faces by the learned potential PET-MAD, with every mass set to 25 u, under restraints that keep the channel whole, its back bonds free of anions, the anions apart and the film unpolarised. Then r²SCAN relaxed it for up to about eight steps at one k-point, with the channel's inner planes held, and lined up the two sides by the potentials at their atoms. The insulator's edges are medians over 6 cells of the glass alone, which PET-MAD quenched and r²SCAN relaxed. They are from PBE0 with 1/ε∞ of exact exchange, in one snapshot of PET-MAD's zero-point and 300 K vibrations. The channel's edges are HSE06's at r²SCAN's lattice, with the valence edge raised as spin–orbit coupling raises r²SCAN's. The code is our DFT code, but for the channel's lattice and spin–orbit shift and the glass's ε∞, which are VASP's.", "check_against_measurements": {"summary": "This method failed its check, against internal photoemission from one group on 12 channels and photoemission from seven groups on silicon. Between channels, a change in the insulator's conduction edge over the channel's valence edge was 0.68 eV off (root mean square), where 0.5 was allowed and predicting no change gives 0.70. A change of insulator was 0.69 eV off for electrons, against 0.64, and 0.87 for holes, against 0.92. Without silica, both were about twice as far off as predicting no change. Against internal photoemission, the conduction edges of insulators other than silica lay 0.5 eV too low on silicon, on average, and 0.5 eV too high on germanium. Barriers for holes were 0.7 eV too high on average, and Al₂O₃'s and HfO₂'s on silicon 0.9 to 2.3 eV too high. Nine of the alloy channels weren't compared, SiGe among them. The channel's gap, which the barrier for electrons subtracts, is unchecked, as are the density, the permittivity and the bonds.", "properties": {}}, "caveats": ["The potential feels no long-range field, and it sets where the ions near the interface end up, and so the interface's dipole. Melting eight pairs again in r²SCAN moved their mean barriers by up to 0.7 eV, and the standard errors leave that out.", "A stack has a gap if r²SCAN gives it over 0.3 eV at its one k-point. The others are averaged in, and the mean is unsound if they are the majority.", "By our own rule, a cell is partly crystallised if its cations' strongest Bragg peak is over half a perfect crystal's. Glassy ones have 0.15 to 0.4 of it, and some lie between.", "The hybrid's gaps of these glasses can miss those of real films by about 2 eV either way. Silica's is 9.9 eV against a measured 8.9 (Afanas'ev and Stesmans, 2000)."], "this_stack": {"electron_barrier_ev": 0.235, "hole_barrier_ev": 0.647, "r2scan_gap_at_one_k_point_ev": 0.704}, "mean_of_all_stacks": {"electron_barrier_ev": 0.329, "hole_barrier_ev": 0.557, "percent_with_a_gap": 100.0}, "partly_crystallised": false, "strongest_bragg_peak_of_the_cations": 0.235, "mean_atom_of_the_channel_faces": {"bonds_to_insulator_anions": 1.875, "bonds_to_insulator_cations": 0.0, "bonds_along_the_face": 0.125, "share_with_under_four_bonds": 0.0}, "largest_force_left_ev_angstrom": 0.394, "quench_ps": 13.8, "structure_from_learned_potential": {"lattice_angstrom": [[10.9, 0.0, 0.0], [0.0, 10.9, 0.0], [0.0, 0.0, 34.513]], "sites_fractional": [["Ga", 0.9902, 0.9948, 0.3952], ["Ga", 0.2093, 0.212, 0.4017], ["Ga", 0.0601, 0.5224, 0.4021], ["Ga", 0.2514, 0.7594, 0.3967], ["Ga", 0.4986, 0.0131, 0.3832], ["Ga", 0.7073, 0.2172, 0.3952], ["Ga", 0.5248, 0.5527, 0.3974], ["Ga", 0.7706, 0.763, 0.3897], ["P", 0.135, 0.3725, 0.3594], ["P", 0.3544, 0.1285, 0.3545], ["P", 0.1216, 0.8754, 0.3561], ["P", 0.3772, 0.635, 0.3561], ["P", 0.6173, 0.3821, 0.3602], ["P", 0.8645, 0.1261, 0.3576], ["P", 0.6274, 0.8752, 0.3534], ["P", 0.8898, 0.6166, 0.3591], ["Ga", 0.9999, 0.2543, 0.3178], ["Ga", 0.2438, 0.9953, 0.3146], ["Ga", 0.0006, 0.7479, 0.3163], ["Ga", 0.2548, 0.499, 0.317], ["Ga", 0.4958, 0.254, 0.3165], ["Ga", 0.752, 0.0035, 0.3142], ["Ga", 0.4996, 0.7497, 0.3143], ["Ga", 0.7533, 0.4999, 0.3176], ["P", 0.125, 0.125, 0.2763], ["P", 0.375, 0.375, 0.2763], ["P", 0.125, 0.625, 0.2763], ["P", 0.375, 0.875, 0.2763], ["P", 0.625, 0.125, 0.2763], ["P", 0.875, 0.375, 0.2763], ["P", 0.625, 0.625, 0.2763], ["P", 0.875, 0.875, 0.2763], ["Ga", 0.0, 0.0, 0.2369], ["Ga", 0.25, 0.25, 0.2369], ["Ga", 0.0, 0.5, 0.2369], ["Ga", 0.25, 0.75, 0.2369], ["Ga", 0.5, 0.0, 0.2369], ["Ga", 0.75, 0.25, 0.2369], ["Ga", 0.5, 0.5, 0.2369], ["Ga", 0.75, 0.75, 0.2369], ["P", 0.125, 0.375, 0.1974], ["P", 0.375, 0.125, 0.1974], ["P", 0.125, 0.875, 0.1974], ["P", 0.375, 0.625, 0.1974], ["P", 0.625, 0.375, 0.1974], ["P", 0.875, 0.125, 0.1974], ["P", 0.625, 0.875, 0.1974], ["P", 0.875, 0.625, 0.1974], ["Ga", 0.0, 0.25, 0.1579], ["Ga", 0.25, 0.0, 0.1579], ["Ga", 0.0, 0.75, 0.1579], ["Ga", 0.25, 0.5, 0.1579], ["Ga", 0.5, 0.25, 0.1579], ["Ga", 0.75, 0.0, 0.1579], ["Ga", 0.5, 0.75, 0.1579], ["Ga", 0.75, 0.5, 0.1579], ["P", 0.125, 0.125, 0.1184], ["P", 0.375, 0.375, 0.1184], ["P", 0.125, 0.625, 0.1184], ["P", 0.375, 0.875, 0.1184], ["P", 0.625, 0.125, 0.1184], ["P", 0.875, 0.375, 0.1184], ["P", 0.625, 0.625, 0.1184], ["P", 0.875, 0.875, 0.1184], ["Ga", 0.0013, 0.0034, 0.076], ["Ga", 0.2493, 0.243, 0.076], ["Ga", 0.9986, 0.4987, 0.0794], ["Ga", 0.2525, 0.7513, 0.079], ["Ga", 0.5023, 0.997, 0.078], ["Ga", 0.7463, 0.2514, 0.0774], ["Ga", 0.4993, 0.4974, 0.08], ["Ga", 0.7554, 0.7518, 0.0789], ["P", 0.1223, 0.3749, 0.0372], ["P", 0.3707, 0.1032, 0.0344], ["P", 0.1342, 0.8728, 0.0347], ["P", 0.3779, 0.6216, 0.0411], ["P", 0.6116, 0.3741, 0.038], ["P", 0.872, 0.1327, 0.0347], ["P", 0.6372, 0.8803, 0.0383], ["P", 0.8759, 0.6253, 0.0401], ["Ga", 0.9559, 0.3073, 0.998], ["Ga", 0.3055, 0.9337, 0.9896], ["Ga", 0.0411, 0.703, 0.0021], ["Ga", 0.2096, 0.5438, 0.0054], ["Ga", 0.4995, 0.2273, 0.9982], ["Ga", 0.7197, 0.0303, 0.9937], ["Ga", 0.53, 0.7272, 0.0056], ["Ga", 0.7347, 0.512, 0.0014], ["La", 0.3748, 0.4157, 0.7419], ["La", 0.0887, 0.6085, 0.5791], ["La", 0.7626, 0.0754, 0.6184], ["O", 0.4267, 0.8235, 0.9722], ["O", 0.0648, 0.5046, 0.9066], ["La", 0.505, 0.2915, 0.4639], ["La", 0.0274, 0.6991, 0.7079], ["O", 0.009, 0.2109, 0.9528], ["La", 0.0922, 0.093, 0.7276], ["N", 0.5837, 0.3704, 0.7248], ["O", 0.4623, 0.4981, 0.4453], ["O", 0.4446, 0.4402, 0.814], ["O", 0.6448, 0.1515, 0.6695], ["N", 0.5059, 0.6453, 0.6003], ["La", 0.2973, 0.9468, 0.8713], ["O", 0.3087, 0.2292, 0.4462], ["O", 0.782, 0.8929, 0.8219], ["N", 0.9704, 0.2554, 0.5113], ["O", 0.1526, 0.9572, 0.7819], ["O", 0.6513, 0.666, 0.42], ["O", 0.2094, 0.2656, 0.7607], ["La", 0.5735, 0.9899, 0.8184], ["O", 0.7625, 0.7479, 0.6862], ["O", 0.1915, 0.7591, 0.859], ["O", 0.3998, 0.2812, 0.9556], ["O", 0.7838, 0.2776, 0.6017], ["O", 0.0097, 0.9178, 0.6966], ["O", 0.0342, 0.2767, 0.6857], ["O", 0.7047, 0.5048, 0.6566], ["La", 0.1303, 0.9233, 0.6375], ["O", 0.4903, 0.709, 0.5037], ["La", 0.5511, 0.8565, 0.4623], ["La", 0.4829, 0.4836, 0.9405], ["Lu", 0.9441, 0.248, 0.451], ["La", 0.4467, 0.0262, 0.6556], ["O", 0.6626, 0.4329, 0.5107], ["La", 0.3281, 0.8614, 0.7503], ["La", 0.4484, 0.8298, 0.5674], ["O", 0.175, 0.4875, 0.812], ["La", 0.8641, 0.6189, 0.9269], ["O", 0.9685, 0.4334, 0.438], ["La", 0.7006, 0.1961, 0.7325], ["N", 0.2596, 0.564, 0.5232], ["O", 0.0882, 0.9085, 0.4997], ["O", 0.4033, 0.8531, 0.8122], ["La", 0.2537, 0.0175, 0.4695], ["N", 0.1569, 0.6433, 0.4283], ["La", 0.9257, 0.1698, 0.8302], ["N", 0.353, 0.4287, 0.6735], ["N", 0.2289, 0.6558, 0.7326], ["O", 0.4535, 0.9887, 0.5041], ["La", 0.773, 0.8711, 0.7406], ["O", 0.908, 0.1668, 0.759], ["O", 0.6079, 0.0169, 0.7506], ["La", 0.5501, 0.3576, 0.653], ["La", 0.9101, 0.4115, 0.6477], ["La", 0.3498, 0.6315, 0.8289], ["N", 0.51, 0.9486, 0.8864], ["La", 0.1844, 0.3525, 0.523], ["O", 0.3103, 0.9594, 0.5982], ["La", 0.4985, 0.157, 0.9072], ["O", 0.8906, 0.6083, 0.5002], ["O", 0.233, 0.9423, 0.9399], ["N", 0.847, 0.4168, 0.97], ["O", 0.7482, 0.2837, 0.4433], ["N", 0.7409, 0.1452, 0.8642], ["La", 0.0122, 0.3826, 0.7538], ["La", 0.3413, 0.6487, 0.6613], ["La", 0.422, 0.1271, 0.5596], ["O", 0.7192, 0.7555, 0.8919], ["O", 0.2233, 0.1323, 0.5305], ["La", 0.0227, 0.8305, 0.8223], ["O", 0.0812, 0.2884, 0.8588], ["La", 0.1974, 0.6727, 0.9235], ["N", 0.3605, 0.8352, 0.4348], ["O", 0.8056, 0.9969, 0.9456], ["N", 0.1398, 0.7005, 0.6386], ["La", 0.7844, 0.2407, 0.931], ["O", 0.4167, 0.3147, 0.5243], ["N", 0.9189, 0.506, 0.7098], ["O", 0.5864, 0.1085, 0.4182], ["O", 0.3802, 0.8497, 0.6843], ["O", 0.9754, 0.9751, 0.8774], ["N", 0.6222, 0.1484, 0.9689], ["La", 0.745, 0.6795, 0.8262], ["Lu", 0.7799, 0.9502, 0.885], ["La", 0.282, 0.2845, 0.8251], ["N", 0.8565, 0.391, 0.8133], ["La", 0.8477, 0.3958, 0.5496], ["O", 0.8747, 0.5691, 0.5958], ["La", 0.713, 0.5578, 0.724], ["O", 0.9582, 0.9948, 0.5998], ["N", 0.4194, 0.6425, 0.8948], ["La", 0.2151, 0.2935, 0.6439], ["Lu", 0.0171, 0.4763, 0.847], ["O", 0.613, 0.361, 0.9], ["N", 0.5825, 0.9729, 0.598], ["O", 0.6547, 0.7184, 0.7675], ["O", 0.9277, 0.6538, 0.8551], ["La", 0.0192, 0.9727, 0.9507], ["La", 0.1738, 0.313, 0.926], ["Lu", 0.3275, 0.633, 0.4688], ["La", 0.0274, 0.0671, 0.5412], ["N", 0.0828, 0.1102, 0.4261], ["La", 0.6348, 0.3389, 0.8339], ["N", 0.0007, 0.7562, 0.9504], ["O", 0.9181, 0.7413, 0.7693], ["Lu", 0.5401, 0.7794, 0.919], ["O", 0.4114, 0.2202, 0.6194], ["N", 0.6294, 0.6278, 0.9706], ["O", 0.879, 0.8648, 0.4202], ["N", 0.3407, 0.6386, 0.7456], ["N", 0.0914, 0.3958, 0.5875], ["O", 0.2695, 0.4968, 0.9556], ["La", 0.7138, 0.6854, 0.6236], ["O", 0.2912, 0.167, 0.8844], ["La", 0.0033, 0.7484, 0.468], ["La", 0.7663, 0.5081, 0.458], ["La", 0.4802, 0.5211, 0.5428], ["O", 0.4863, 0.1813, 0.8276], ["O", 0.2351, 0.0863, 0.6737]]}, "structure_after_r2scan": {"lattice_angstrom": [[10.9, 0.0, 0.0], [0.0, 10.9, 0.0], [0.0, 0.0, 34.513]], "sites_fractional": [["Ga", 0.99, 0.0004, 0.3934], ["Ga", 0.2144, 0.2126, 0.3994], ["Ga", 0.0676, 0.5298, 0.4033], ["Ga", 0.2665, 0.7663, 0.3955], ["Ga", 0.4757, 0.9913, 0.3881], ["Ga", 0.707, 0.2078, 0.3951], ["Ga", 0.5259, 0.5455, 0.3972], ["Ga", 0.766, 0.7661, 0.3876], ["P", 0.1352, 0.3768, 0.3599], ["P", 0.3586, 0.1278, 0.3538], ["P", 0.1237, 0.8759, 0.3561], ["P", 0.3814, 0.6333, 0.3555], ["P", 0.6211, 0.3795, 0.3601], ["P", 0.8643, 0.1265, 0.3556], ["P", 0.6249, 0.8799, 0.3523], ["P", 0.8937, 0.6203, 0.3595], ["Ga", 0.0005, 0.2562, 0.3178], ["Ga", 0.2449, 0.9971, 0.3146], ["Ga", 0.0018, 0.7495, 0.3162], ["Ga", 0.2556, 0.4998, 0.3169], ["Ga", 0.4972, 0.2542, 0.317], ["Ga", 0.7506, 0.0024, 0.3138], ["Ga", 0.5027, 0.7511, 0.3141], ["Ga", 0.7556, 0.4998, 0.3184], ["P", 0.125, 0.125, 0.2763], ["P", 0.375, 0.375, 0.2763], ["P", 0.125, 0.625, 0.2763], ["P", 0.375, 0.875, 0.2763], ["P", 0.625, 0.125, 0.2763], ["P", 0.875, 0.375, 0.2763], ["P", 0.625, 0.625, 0.2763], ["P", 0.875, 0.875, 0.2763], ["Ga", 0.0, 0.0, 0.2369], ["Ga", 0.25, 0.25, 0.2369], ["Ga", 0.0, 0.5, 0.2369], ["Ga", 0.25, 0.75, 0.2369], ["Ga", 0.5, 0.0, 0.2369], ["Ga", 0.75, 0.25, 0.2369], ["Ga", 0.5, 0.5, 0.2369], ["Ga", 0.75, 0.75, 0.2369], ["P", 0.125, 0.375, 0.1974], ["P", 0.375, 0.125, 0.1974], ["P", 0.125, 0.875, 0.1974], ["P", 0.375, 0.625, 0.1974], ["P", 0.625, 0.375, 0.1974], ["P", 0.875, 0.125, 0.1974], ["P", 0.625, 0.875, 0.1974], ["P", 0.875, 0.625, 0.1974], ["Ga", 0.0, 0.25, 0.1579], ["Ga", 0.25, 0.0, 0.1579], ["Ga", 0.0, 0.75, 0.1579], ["Ga", 0.25, 0.5, 0.1579], ["Ga", 0.5, 0.25, 0.1579], ["Ga", 0.75, 0.0, 0.1579], ["Ga", 0.5, 0.75, 0.1579], ["Ga", 0.75, 0.5, 0.1579], ["P", 0.125, 0.125, 0.1184], ["P", 0.375, 0.375, 0.1184], ["P", 0.125, 0.625, 0.1184], ["P", 0.375, 0.875, 0.1184], ["P", 0.625, 0.125, 0.1184], ["P", 0.875, 0.375, 0.1184], ["P", 0.625, 0.625, 0.1184], ["P", 0.875, 0.875, 0.1184], ["Ga", 0.0003, 0.0045, 0.0759], ["Ga", 0.2484, 0.2426, 0.0753], ["Ga", 0.9982, 0.499, 0.079], ["Ga", 0.2512, 0.7525, 0.0793], ["Ga", 0.501, 0.9974, 0.0771], ["Ga", 0.746, 0.2501, 0.078], ["Ga", 0.4985, 0.4974, 0.0806], ["Ga", 0.7544, 0.753, 0.0784], ["P", 0.1204, 0.375, 0.0368], ["P", 0.3681, 0.1031, 0.0337], ["P", 0.1324, 0.8735, 0.0358], ["P", 0.3758, 0.6218, 0.0426], ["P", 0.6092, 0.3694, 0.04], ["P", 0.8688, 0.1313, 0.0356], ["P", 0.6348, 0.8794, 0.0375], ["P", 0.8732, 0.6237, 0.0401], ["Ga", 0.9512, 0.3031, 0.9987], ["Ga", 0.2982, 0.9308, 0.9888], ["Ga", 0.0413, 0.7043, 0.0034], ["Ga", 0.2104, 0.5452, 0.0055], ["Ga", 0.4975, 0.2299, 0.9978], ["Ga", 0.7171, 0.0324, 0.9935], ["Ga", 0.5272, 0.7221, 0.0058], ["Ga", 0.729, 0.5045, 0.003], ["La", 0.4038, 0.4067, 0.7421], ["La", 0.1111, 0.5938, 0.5807], ["La", 0.7833, 0.052, 0.6165], ["O", 0.4185, 0.8176, 0.9733], ["O", 0.0561, 0.5102, 0.9092], ["La", 0.5119, 0.259, 0.4655], ["La", 0.0376, 0.688, 0.7044], ["O", 0.0079, 0.2086, 0.9545], ["La", 0.122, 0.0918, 0.7322], ["N", 0.6136, 0.3487, 0.7248], ["O", 0.4795, 0.4881, 0.4466], ["O", 0.44, 0.4362, 0.8153], ["O", 0.6764, 0.1257, 0.6692], ["N", 0.5312, 0.6197, 0.6006], ["La", 0.2723, 0.9542, 0.8614], ["O", 0.3094, 0.2301, 0.4452], ["O", 0.7605, 0.8667, 0.8239], ["N", 0.9844, 0.2483, 0.5108], ["O", 0.1367, 0.996, 0.8033], ["O", 0.6478, 0.6672, 0.4174], ["O", 0.2303, 0.2688, 0.7611], ["La", 0.5598, 0.989, 0.8168], ["O", 0.7813, 0.7322, 0.6869], ["O", 0.179, 0.7551, 0.8573], ["O", 0.3982, 0.2872, 0.9562], ["O", 0.7998, 0.2567, 0.5992], ["O", 0.0875, 0.9029, 0.7015], ["O", 0.0586, 0.2429, 0.6823], ["O", 0.7317, 0.4831, 0.6569], ["La", 0.1596, 0.9169, 0.6385], ["O", 0.4815, 0.7269, 0.5009], ["La", 0.5667, 0.8679, 0.4619], ["La", 0.4837, 0.4845, 0.9371], ["Lu", 0.9547, 0.2574, 0.45], ["La", 0.4759, 0.0082, 0.6578], ["O", 0.6733, 0.4235, 0.5124], ["La", 0.3124, 0.8358, 0.743], ["La", 0.4695, 0.7996, 0.5713], ["O", 0.1602, 0.4849, 0.8146], ["La", 0.8601, 0.6199, 0.9306], ["O", 0.971, 0.4496, 0.4402], ["La", 0.7406, 0.1813, 0.7317], ["N", 0.2811, 0.5399, 0.5226], ["O", 0.0956, 0.9022, 0.4949], ["O", 0.3882, 0.8522, 0.806], ["La", 0.2578, 0.0215, 0.4671], ["N", 0.1749, 0.6501, 0.4286], ["La", 0.9392, 0.161, 0.8306], ["N", 0.3818, 0.4086, 0.673], ["N", 0.2267, 0.6348, 0.7306], ["O", 0.475, 0.0346, 0.4919], ["La", 0.754, 0.8379, 0.7457], ["O", 0.9425, 0.1708, 0.7601], ["O", 0.6322, 0.0176, 0.7525], ["La", 0.5775, 0.3372, 0.6532], ["La", 0.9394, 0.384, 0.6478], ["La", 0.335, 0.6296, 0.8239], ["N", 0.4911, 0.9493, 0.8832], ["La", 0.199, 0.3317, 0.5271], ["O", 0.3413, 0.943, 0.6016], ["La", 0.4883, 0.1518, 0.9069], ["O", 0.853, 0.6504, 0.49], ["O", 0.2262, 0.9316, 0.939], ["N", 0.8412, 0.411, 0.9712], ["O", 0.7577, 0.2727, 0.4425], ["N", 0.7359, 0.1368, 0.861], ["La", 0.0402, 0.3875, 0.7574], ["La", 0.3566, 0.6263, 0.6652], ["La", 0.4385, 0.0996, 0.56], ["O", 0.7045, 0.7597, 0.899], ["O", 0.2311, 0.1076, 0.5324], ["La", 0.0011, 0.8201, 0.8238], ["O", 0.0728, 0.2888, 0.8637], ["La", 0.1954, 0.679, 0.9223], ["N", 0.3855, 0.8763, 0.423], ["O", 0.7998, 0.9986, 0.9456], ["N", 0.1618, 0.6947, 0.6364], ["La", 0.7819, 0.2411, 0.9293], ["O", 0.4307, 0.2933, 0.5273], ["N", 0.9419, 0.4819, 0.7087], ["O", 0.5862, 0.0998, 0.4165], ["O", 0.4159, 0.8277, 0.6849], ["O", 0.964, 0.9671, 0.8793], ["N", 0.6191, 0.1496, 0.9686], ["La", 0.6983, 0.6626, 0.8378], ["Lu", 0.7701, 0.9477, 0.8851], ["La", 0.2799, 0.2859, 0.8274], ["N", 0.8577, 0.3763, 0.8134], ["La", 0.8542, 0.3795, 0.5498], ["O", 0.8965, 0.5505, 0.5922], ["La", 0.74, 0.53, 0.7255], ["O", 0.9848, 0.9808, 0.5995], ["N", 0.4208, 0.6418, 0.8904], ["La", 0.2465, 0.2712, 0.6452], ["Lu", 0.0026, 0.4724, 0.85], ["O", 0.6188, 0.3598, 0.8984], ["N", 0.6106, 0.9473, 0.5928], ["O", 0.6592, 0.6745, 0.7723], ["O", 0.8954, 0.642, 0.8566], ["La", 0.0153, 0.9728, 0.9492], ["La", 0.1692, 0.3178, 0.9283], ["Lu", 0.3386, 0.6147, 0.4705], ["La", 0.031, 0.05, 0.5391], ["N", 0.0852, 0.1141, 0.4241], ["La", 0.639, 0.3242, 0.8322], ["N", 0.9995, 0.7555, 0.952], ["O", 0.9392, 0.7582, 0.7632], ["Lu", 0.5195, 0.7898, 0.9179], ["O", 0.4419, 0.199, 0.6182], ["N", 0.6232, 0.6168, 0.9733], ["O", 0.8727, 0.8751, 0.4172], ["N", 0.3502, 0.6224, 0.7432], ["N", 0.1229, 0.3822, 0.5912], ["O", 0.2706, 0.5053, 0.9556], ["La", 0.7383, 0.6626, 0.6247], ["O", 0.2833, 0.1724, 0.8873], ["La", 0.9981, 0.7545, 0.4608], ["La", 0.7532, 0.5101, 0.4566], ["La", 0.4923, 0.4954, 0.5444], ["O", 0.4726, 0.1764, 0.8292], ["O", 0.2807, 0.0747, 0.6788]]}, "definitions": "The barrier for holes is the channel's valence edge less the insulator's, and that for electrons is the insulator's conduction edge less the channel's. By our own rule, the glass's valence edge passes over one filled level for every 20 anions, which in oxides usually puts it 0.2 to 0.7 eV under the highest, and with nitrogen can put it further. Its conduction edge passes over up to as many empty levels that are spread over fewer than ten atoms.", "run_times": ["r²SCAN and HSE06 on the channel's crystal in our DFT code (8 atoms): 15 s on 16 vCPUs (AMD EPYC).", "melt, quench and vibrations of the glass with PET-MAD, 6 runs (92 atoms): 1,698 to 2,398 s each on 4 vCPUs (AMD EPYC).", "r²SCAN relaxation of the glass in our DFT code, 6 runs (92 atoms): 297 to 1,045 s each on 16 vCPUs (AMD EPYC).", "levels of the glass in our DFT code, once with HSE06 and twice with dielectric-dependent PBE0, 6 runs (92 atoms): 598 to 1,269 s each on 16 vCPUs (AMD EPYC, Intel Xeon).", "melt and quench of the insulator on the channel with PET-MAD, 10 runs (209 atoms): 446 to 1,494 s each on 16 vCPUs (AMD EPYC, Intel Xeon).", "r²SCAN relaxation of the stack in our DFT code, 10 runs (209 atoms): 234 to 808 s each on 16 vCPUs (AMD EPYC, Intel Xeon)."]}